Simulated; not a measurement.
{"formula": "CaLu2O4", "space_group": "Pnma", "property": "Seebeck coefficient against doping and temperature", "of": {"carriers": "electrons"}, "method": {"name": "Boltzmann equation at a constant relaxation time, on HSE06's bands with spin–orbit coupling, as our own script fitted them to its levels and r²SCAN's", "program": "The DFT code and BoltzTraP2 26.3.1"}, "notes": ["BoltzTraP2 interpolated the bands from 106 k-points that symmetry leaves distinct, and misses further points near the edges by about 2 meV.", "Each mass is that of one parabolic band with as many electrons and the same conductivity or Seebeck coefficient.", "The values without an axis are for grains of all orientations side by side.", "While one sign of carrier conducts, the coefficient depends on how the relaxation time changes with energy, and not on its length. The second set of values has scattering in proportion to the density of states, which in doped crystals missed measurements by more, nearly always falling short, and sometimes had the wrong sign.", "The highest power factor is sought among the dopings of 10¹⁷ to 10²¹ per cm³ that give the coefficient the carriers' own sign, and leave the Fermi level within 0.5 eV of the gap.", "Doping only moves the Fermi level in the static crystal's bands, which is crude at 10²¹ per cm³. Phonon drag and polarons are left out, and whether the crystal can be so doped or so heated isn't calculated.", "The remaining notes are on the crystal's structure and ground state.", "The gap in r²SCAN is typically 20 to 30% too narrow, by our tests."], "caution": "Some of these results are doubtful; see the notes after them.", "structure": {"cell": {"a": 9.692, "b": 3.285, "c": 11.549}, "sites": [["Ca", "4c", 0.2454, 0.25, 0.1489], ["Lu", "4c", 0.0769, 0.25, 0.8895], ["Lu", "4c", 0.0786, 0.25, 0.3876], ["O", "4c", 0.0781, 0.25, 0.5801], ["O", "4c", 0.2866, 0.25, 0.8185], ["O", "4c", 0.3685, 0.25, 0.5214], ["O", "4c", 0.491, 0.25, 0.2858]], "relaxed_in": "r²SCAN", "starting_structure": "a measured one from the Crystallography Open Database"}, "values": {"net_doping_per_cm3": [1e+18, 1e+19, 1e+20, 1e+21], "seebeck_coefficient_microvolt_per_K": {"300 K": [-468, -273, -106, -26], "600 K": [-558, -361, -175, -47], "900 K": [-610, -412, -220, -70]}, "seebeck_coefficient_with_scattering_by_density_of_states_microvolt_per_K": {"300 K": [-417, -226, -75, -12], "600 K": [-510, -313, -134, -17], "900 K": [-560, -362, -173, -26]}, "seebeck_coefficient_by_axis_microvolt_per_K": {"a": {"300 K": [-468, -273, -106, -22], "600 K": [-557, -360, -173, -38], "900 K": [-605, -407, -214, -56]}, "b": {"300 K": [-468, -273, -106, -29], "600 K": [-559, -362, -176, -56], "900 K": [-613, -415, -224, -82]}, "c": {"300 K": [-468, -273, -106, -23], "600 K": [-559, -362, -176, -39], "900 K": [-609, -411, -219, -57]}}, "conductivity_over_relaxation_time_1e18_per_ohm_m_s": {"300 K": [0.036, 0.36, 3.5, 29], "600 K": [0.035, 0.35, 3.5, 29], "900 K": [0.034, 0.34, 3.3, 28]}, "conductivity_over_relaxation_time_by_axis_1e18_per_ohm_m_s": {"a": {"300 K": [0.022, 0.22, 2.2, 17], "600 K": [0.021, 0.21, 2.1, 16], "900 K": [0.02, 0.2, 2.0, 15]}, "b": {"300 K": [0.051, 0.51, 5.0, 44], "600 K": [0.05, 0.5, 4.9, 44], "900 K": [0.049, 0.48, 4.8, 43]}, "c": {"300 K": [0.035, 0.35, 3.4, 28], "600 K": [0.034, 0.34, 3.3, 27], "900 K": [0.033, 0.33, 3.2, 25]}}, "fermi_level_above_the_conduction_band_bottom_eV": {"300 K": [-0.08, -0.01, 0.09, 0.4], "600 K": [-0.21, -0.08, 0.06, 0.4], "900 K": [-0.36, -0.18, 0.02, 0.38]}, "conductivity_mass_in_electron_masses": {"300 K": [0.79, 0.79, 0.8, 0.96], "600 K": [0.8, 0.81, 0.82, 0.98], "900 K": [0.83, 0.83, 0.84, 1.0]}, "seebeck_mass_in_electron_masses": {"300 K": [0.82, 0.82, 0.83, 0.85], "600 K": [0.83, 0.83, 0.83, 0.8], "900 K": [0.82, 0.82, 0.82, 0.8]}, "highest_power_factor_over_relaxation_time_1e10_W_per_m_K2_s": {"300 K": 4.0, "600 K": 11, "900 K": 19}, "doping_at_that_power_factor_per_cm3": {"300 K": 7e+19, "600 K": 2e+20, "900 K": 3e+20}, "seebeck_coefficient_at_that_power_factor_microvolt_per_K": {"300 K": -129, "600 K": -137, "900 K": -148}, "gap_of_these_bands_eV": 5.32}, "ground_state": {"method": "r²SCAN", "program": "dft", "energy_above_hull_meV_per_atom": 32, "magnetic_order": "none"}, "notes_on_the_results": {"notes": ["The bands are r²SCAN's, corrected by a fit to HSE06's own levels at 50 k-points. Near the edges the fit misses a point that is left out of it by about 12 meV, on average.", "The bands have a gap of 5.32 eV, against a gap of 3.84 eV in r²SCAN with spin–orbit coupling.", "Within 0.3 eV of their bottom, the conduction bands have minima at Γ (one valley). Near the valence band's top the fit misses one of HSE06's own levels by 51 meV."], "on_the_method": {"known_error": "In our only tests with gaps over 1 eV in r²SCAN, on three oxides and TiCoSb, whose gaps reach 2.2 eV, it fell short of all 14 measured coefficients, typically by a third."}}, "run_times": {"this_property": ["r²SCAN+SOC single point with band energies, 6 runs (28 atoms, 24 k-points): from 44 s (bands at 8 k-points) to 91 s (bands at 28 k-points) on 16 vCPUs (AMD EPYC), summing to 6.3 min.", "Gaussian-process model of a hybrid's correction to the bands, 4 runs: 1 to 2 s each on 4 vCPUs, summing to 6 s.", "HSE06+SOC single point with band energies, 7 runs (28 atoms, 12 k-points, bands at 6 k-points, light settings): 3.6 to 5.9 min each on 32 vCPUs, summing to 30 min.", "BoltzTraP2, band interpolation and Boltzmann transport (28 atoms, 31 bands, 106 irreducible k-points): 6 s on 4 vCPUs (Intel Xeon).", "BoltzTraP2, band interpolation and search for valleys (28 atoms, 31 bands, 106 irreducible k-points): 3 s on 4 vCPUs (Intel Xeon).", "Together these used 18 vCPU-hours."]}}